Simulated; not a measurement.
{"material": "Ca(111) on Si-ended CoSi(111) (FeSi structure)", "family": "metal films on ceramics with which they would react", "design": {"metal": "Ca(111)", "substrate": "CoSi(111):Si"}, "interface": "Ca(111) on Si-ended CoSi(111) (FeSi structure)", "metal_structure": "fcc", "model": "A clean film on a clean face, at 0 K. It is strained to a common cell with at least six of its atoms to a layer, and never to a smaller one or a multiple of that, even where the two lattices match, so it usually meets the face at many different sites. The work of adhesion is the work to part them, or twice the metal's surface energy if that is less. The contact angle follows from it by the Young–Dupré equation.", "method": "r²SCAN+rVV10 with PAW at 450 eV, in the DFT code. The learned potential PET-MAD searched for the face's reconstruction and the film's placing, and DFT relaxed the lowest that it found, with the ceramic's lower half held and the film's outer layers rigid. There is no dipole correction. Each material's crystal and surface energy, and an insulator's band edges, were calculated once beforehand, and aren't among this design's timed runs.", "check_against_measurements": {"summary": "This method failed its check. On 45 pairs that would react, changes in the work of adhesion were 1.3 J/m² from those of liquid drops, mostly read at second hand, where 0.45 was allowed and predicting none gives 0.94. Under half of the large changes had the right sign. The drops' works were divided by 0.78, for temperature. A real drop lies on the products of its reaction, while this film lies on the unreacted crystal. The angle was not scored, and the height and any barrier are unchecked.", "properties": {}}, "known_limit": "The work to part is the strained film's, while the metal's surface energy is the unstrained one. The contact angle, the cap on the work of adhesion and any interface energy therefore mix the two, and may be biased where the strain changes the film's area by over 5%, as it does in this cell. The size of that bias wasn't calculated.", "warnings": ["This face's ending names its highest atoms, or an ionic crystal's highest cation, which needn't make up its whole outer plane."], "caution": "Some of these results are doubtful; see the notes after them.", "work_of_adhesion_J_per_m2": 1.12, "work_to_part_J_per_m2": 2.57, "work_to_part_before_sides_relax_J_per_m2": 2.96, "work_to_part_by_PET_MAD_J_per_m2": 2.29, "given_back_as_sides_relax_J_per_m2": {"film": 0.29, "ceramic": 0.1}, "contact_angle_degrees": 0, "metal_surface_energy_J_per_m2": 0.56, "ceramic_surface_energy_mean_of_both_faces_J_per_m2": 2.83, "first_layer_above_highest_ceramic_atom_angstrom": 1.47, "first_layer_to_nearest_ceramic_atom": {"Ca–Co": {"least_angstrom": 2.65, "mean_angstrom": 2.82, "film_atoms": 7, "film_atoms_near_the_least": 7, "near_means_within_angstrom": 0.35}, "Ca–Si": {"least_angstrom": 2.77, "mean_angstrom": 3.03, "film_atoms": 7, "film_atoms_near_the_least": 6, "near_means_within_angstrom": 0.35}}, "in_the_top_angstrom_of_a_cell_of_the_bare_face": "1 Si and 3 Co", "area_angstrom2": 99.5, "film_principal_strains": [0.0326, 0.0326], "angle_as_laid_between_film_shortest_in_plane_bond_and_face_shortest_repeat_degrees": 10.9, "k_mesh": [3, 3, 1], "crystals": ["CoSi is indexed in P213, with a = 4.376 Å, as DFT relaxed it. It started from the Crystallography Open Database's entry 1010036, which PET-MAD relaxed first."], "structure_relaxed_by_PET_MAD": {"cell_angstrom": [[-9.282, 5.359, 0.0], [-9.282, -5.359, 0.0], [0.0, 0.0, 31.891]], "elements": ["Co", "Co", "Co", "Si", "Si", "Si", "Si", "Si", "Si", "Si", "Si", "Si", "Co", "Co", "Co", "Co", "Co", "Co", "Co", "Co", "Co", "Si", "Si", "Si", "Co", "Co", "Co", "Si", "Si", "Si", "Si", "Si", "Si", "Si", "Si", "Si", "Co", "Co", "Co", "Co", "Co", "Co", "Co", "Co", "Co", "Si", "Si", "Si", "Co", "Co", "Co", "Si", "Si", "Si", "Si", "Si", "Si", "Si", "Si", "Si", "Co", "Co", "Co", "Co", "Co", "Co", "Co", "Co", "Co", "Si", "Si", "Si", "Co", "Co", "Co", "Si", "Si", "Si", "Si", "Si", "Si", "Si", "Si", "Si", "Co", "Co", "Co", "Co", "Co", "Co", "Co", "Co", "Co", "Si", "Si", "Si", "Ca", "Ca", "Ca", "Ca", "Ca", "Ca", "Ca", "Ca", "Ca", "Ca", "Ca", "Ca", "Ca", "Ca", "Ca", "Ca", "Ca", "Ca", "Ca", "Ca", "Ca", "Ca", "Ca", "Ca", "Ca", "Ca", "Ca", "Ca"], "positions_angstrom": [[-6.189, 3.572, 5.5], [-9.283, -1.788, 5.5], [-12.378, 3.572, 5.5], [-8.672, 0.265, 5.999], [-2.484, 0.265, 5.999], [-14.86, 0.265, 5.999], [-8.272, 3.075, 5.998], [-11.366, -2.284, 5.998], [-5.178, -2.284, 5.998], [-10.906, 2.016, 5.998], [-4.717, 2.016, 5.998], [-7.812, -3.343, 5.998], [-6.884, 1.392, 6.777], [-9.978, -3.967, 6.777], [-13.072, 1.392, 6.777], [-13.237, -1.299, 6.777], [-7.048, -1.299, 6.777], [-10.142, 4.06, 6.777], [-17.011, -0.096, 6.778], [-10.823, -0.096, 6.778], [-4.635, -0.096, 6.778], [-6.189, 3.572, 7.635], [-9.283, -1.787, 7.635], [-12.377, 3.572, 7.635], [-9.283, 1.786, 7.872], [-3.095, 1.786, 7.872], [-15.471, 1.786, 7.872], [-8.702, 3.917, 8.521], [-11.796, -1.442, 8.521], [-5.608, -1.442, 8.521], [-11.419, 1.223, 8.521], [-5.231, 1.223, 8.521], [-8.325, -4.136, 8.521], [-7.727, 0.217, 8.521], [-1.539, 0.217, 8.521], [-13.915, 0.217, 8.521], [-16.118, -0.372, 9.318], [-9.93, -0.372, 9.318], [-3.742, -0.372, 9.318], [-7.09, 2.304, 9.318], [-10.184, -3.055, 9.318], [-13.278, 2.304, 9.318], [-13.921, -1.934, 9.318], [-7.733, -1.934, 9.318], [-10.827, 3.426, 9.318], [-9.282, 1.786, 10.128], [-3.094, 1.786, 10.128], [-6.188, -3.573, 10.128], [-12.376, 0.0, 10.363], [-6.188, 0.0, 10.363], [0.0, 0.0, 10.363], [-5.62, 2.105, 11.094], [-8.702, -3.255, 11.093], [-11.802, 2.126, 11.081], [-14.504, -0.566, 11.083], [-8.294, -0.561, 11.096], [-2.111, -0.55, 11.095], [-7.75, 3.805, 11.094], [-10.823, -1.561, 11.082], [-4.649, -1.545, 11.095], [-9.938, 3.194, 11.84], [-13.042, -2.193, 11.812], [-6.854, -2.184, 11.849], [-10.146, 0.52, 11.81], [-3.965, 0.515, 11.848], [-16.363, 0.515, 11.84], [-7.745, 1.667, 11.848], [-10.828, -3.71, 11.84], [-13.941, 1.671, 11.81], [-12.375, -0.0, 12.566], [-6.187, -0.001, 12.686], [-9.28, -5.359, 12.727], [-15.476, -1.786, 12.856], [-9.278, -1.79, 12.855], [-3.092, -1.78, 12.855], [-8.703, 0.347, 13.703], [-2.509, 0.324, 13.73], [-14.913, 0.334, 13.631], [-8.307, 3.025, 13.736], [-11.395, -2.364, 13.634], [-5.23, -2.349, 13.706], [-10.82, 2.031, 13.631], [-4.631, 2.004, 13.708], [-7.747, -3.347, 13.736], [-6.814, 1.465, 14.309], [-9.95, -3.902, 14.376], [-12.996, 1.393, 14.199], [-13.271, -1.232, 14.199], [-7.142, -1.273, 14.313], [-10.208, 4.053, 14.374], [-16.966, -0.147, 14.378], [-10.86, -0.157, 14.201], [-4.605, -0.189, 14.311], [-15.261, -1.772, 15.206], [-9.399, -1.607, 15.204], [-3.188, -1.971, 15.205], [-20.628, -0.02, 16.815], [-17.514, -1.742, 16.816], [-21.554, 3.217, 16.476], [-17.568, 1.818, 16.826], [-23.596, -4.342, 16.464], [-29.112, 1.183, 16.467], [-24.754, 0.02, 16.604], [-22.544, 0.889, 20.05], [-18.543, 0.043, 20.152], [-14.615, -0.74, 19.884], [-19.834, 3.847, 19.886], [-25.093, -2.271, 20.046], [-21.186, -2.968, 19.882], [-26.553, 1.52, 20.052], [-24.283, 2.341, 23.187], [-20.305, 1.576, 23.187], [-16.326, 0.81, 23.187], [-12.348, 0.045, 23.187], [-26.935, -0.721, 23.187], [-22.957, -1.486, 23.187], [-18.979, -2.252, 23.187], [-20.747, -0.721, 26.391], [-16.768, -1.486, 26.391], [-22.073, 3.107, 26.391], [-18.094, 2.341, 26.391], [-23.399, -3.783, 26.391], [-28.703, 0.81, 26.391], [-24.725, 0.045, 26.391]]}, "structure_relaxed_by_DFT": {"cell_angstrom": [[-9.282, 5.359, 0.0], [-9.282, -5.359, 0.0], [0.0, 0.0, 31.891]], "elements": ["Co", "Co", "Co", "Si", "Si", "Si", "Si", "Si", "Si", "Si", "Si", "Si", "Co", "Co", "Co", "Co", "Co", "Co", "Co", "Co", "Co", "Si", "Si", "Si", "Co", "Co", "Co", "Si", "Si", "Si", "Si", "Si", "Si", "Si", "Si", "Si", "Co", "Co", "Co", "Co", "Co", "Co", "Co", "Co", "Co", "Si", "Si", "Si", "Co", "Co", "Co", "Si", "Si", "Si", "Si", "Si", "Si", "Si", "Si", "Si", "Co", "Co", "Co", "Co", "Co", "Co", "Co", "Co", "Co", "Si", "Si", "Si", "Co", "Co", "Co", "Si", "Si", "Si", "Si", "Si", "Si", "Si", "Si", "Si", "Co", "Co", "Co", "Co", "Co", "Co", "Co", "Co", "Co", "Si", "Si", "Si", "Ca", "Ca", "Ca", "Ca", "Ca", "Ca", "Ca", "Ca", "Ca", "Ca", "Ca", "Ca", "Ca", "Ca", "Ca", "Ca", "Ca", "Ca", "Ca", "Ca", "Ca", "Ca", "Ca", "Ca", "Ca", "Ca", "Ca", "Ca"], "positions_angstrom": [[-6.189, 3.572, 5.5], [-9.283, -1.788, 5.5], [-12.378, 3.572, 5.5], [-8.672, 0.265, 5.999], [-2.484, 0.265, 5.999], [-14.86, 0.265, 5.999], [-8.272, 3.075, 5.998], [-11.366, -2.284, 5.998], [-5.178, -2.284, 5.998], [-10.906, 2.016, 5.998], [-4.717, 2.016, 5.998], [-7.812, -3.343, 5.998], [-6.884, 1.392, 6.777], [-9.978, -3.967, 6.777], [-13.072, 1.392, 6.777], [-13.237, -1.299, 6.777], [-7.048, -1.299, 6.777], [-10.142, 4.06, 6.777], [-17.011, -0.096, 6.778], [-10.823, -0.096, 6.778], [-4.635, -0.096, 6.778], [-6.189, 3.572, 7.635], [-9.283, -1.787, 7.635], [-12.377, 3.572, 7.635], [-9.283, 1.786, 7.872], [-3.095, 1.786, 7.872], [-15.471, 1.786, 7.872], [-8.702, 3.917, 8.521], [-11.796, -1.442, 8.521], [-5.608, -1.442, 8.521], [-11.419, 1.223, 8.521], [-5.231, 1.223, 8.521], [-8.325, -4.136, 8.521], [-7.727, 0.217, 8.521], [-1.539, 0.217, 8.521], [-13.915, 0.217, 8.521], [-16.118, -0.372, 9.318], [-9.93, -0.372, 9.318], [-3.742, -0.372, 9.318], [-7.09, 2.304, 9.318], [-10.184, -3.055, 9.318], [-13.278, 2.304, 9.318], [-13.921, -1.934, 9.318], [-7.733, -1.934, 9.318], [-10.827, 3.426, 9.318], [-9.282, 1.786, 10.128], [-3.094, 1.786, 10.128], [-6.188, -3.573, 10.128], [-12.376, 0.0, 10.363], [-6.188, 0.0, 10.363], [0.0, 0.0, 10.363], [-5.616, 2.096, 11.094], [-8.698, -3.263, 11.091], [-11.794, 2.122, 11.076], [-14.504, -0.557, 11.076], [-8.289, -0.552, 11.093], [-2.107, -0.542, 11.09], [-7.759, 3.806, 11.091], [-10.83, -1.564, 11.076], [-4.66, -1.543, 11.093], [-9.933, 3.199, 11.845], [-13.042, -2.193, 11.821], [-6.852, -2.184, 11.856], [-10.144, 0.52, 11.82], [-3.964, 0.517, 11.856], [-16.367, 0.517, 11.846], [-7.748, 1.668, 11.856], [-10.828, -3.714, 11.846], [-13.942, 1.673, 11.82], [-12.376, 0.0, 12.547], [-6.188, 0.0, 12.68], [-9.281, -5.358, 12.722], [-15.477, -1.787, 12.842], [-9.277, -1.791, 12.842], [-3.092, -1.779, 12.841], [-8.702, 0.333, 13.721], [-2.506, 0.302, 13.743], [-14.914, 0.327, 13.628], [-8.289, 3.039, 13.746], [-11.389, -2.361, 13.63], [-5.218, -2.343, 13.722], [-10.824, 2.036, 13.626], [-4.643, 2.013, 13.724], [-7.767, -3.337, 13.747], [-6.826, 1.457, 14.313], [-9.959, -3.909, 14.386], [-12.994, 1.376, 14.195], [-13.257, -1.223, 14.195], [-7.129, -1.279, 14.316], [-10.198, 4.049, 14.384], [-16.969, -0.136, 14.386], [-10.876, -0.149, 14.194], [-4.607, -0.175, 14.314], [-15.269, -1.754, 15.189], [-9.41, -1.627, 15.186], [-3.163, -1.973, 15.187], [-20.62, -0.03, 16.828], [-17.5, -1.736, 16.838], [-21.578, 3.201, 16.488], [-17.571, 1.817, 16.841], [-23.581, -4.316, 16.48], [-29.075, 1.161, 16.478], [-24.748, 0.015, 16.66], [-22.538, 0.886, 20.061], [-18.548, 0.037, 20.153], [-14.607, -0.752, 19.864], [-19.829, 3.848, 19.862], [-25.096, -2.288, 20.061], [-21.198, -2.981, 19.856], [-26.562, 1.514, 20.064], [-24.286, 2.34, 23.172], [-20.308, 1.574, 23.172], [-16.33, 0.808, 23.172], [-12.352, 0.043, 23.172], [-26.938, -0.723, 23.172], [-22.96, -1.488, 23.172], [-18.982, -2.254, 23.172], [-20.75, -0.723, 26.375], [-16.772, -1.488, 26.375], [-22.076, 3.105, 26.375], [-18.098, 2.34, 26.375], [-23.402, -3.785, 26.375], [-28.706, 0.808, 26.375], [-24.728, 0.043, 26.375]]}, "work_of_adhesion_is_capped": "The calculated work to part is larger than the metal's own work of cohesion, so the work of adhesion is the latter. The work to part is the interface's, and a margin of under about 0.1 J/m² doesn't settle which would break first.", "notes_on_the_results": {"warnings": ["The first layer's atoms have moved sideways against one another by 0.6 Å in rms, so that layer has turned or rearranged under the rest of the film, and the results are for that structure. In PET-MAD this placing takes 2.29 J/m² to part, against a median of 2.29 for all 16.", "By PET-MAD's energies of known phases, these two would react, by 0.15 eV an atom. This is their contact before any new phase has grown."]}, "run_times": ["search of a film's placings with PET-MAD (124 atoms): 196 s on 16 vCPUs (AMD EPYC).", "r²SCAN+rVV10 relaxation of a slab, 5 runs (28 to 124 atoms): 33 to 580 s each on 16 vCPUs (Intel Xeon)."]}